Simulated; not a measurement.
{"formula": "ZrRh2In2", "space_group": "P-3m1", "property": "plasma frequency and Fermi velocity", "method": {"name": "r²SCAN", "program": "The DFT code and BoltzTraP2 26.3.1", "known_error": "In our tests on 28 metals, its plasma frequencies missed the measured ones by 13% in the median and were mostly too high, most of all in the magnets Fe and FeSn, at 1.7 and 2.6 times the measured."}, "notes": ["BoltzTraP2 interpolated the bands from 231 irreducible k-points. The sums over the Fermi surface are at 300 K, without spin–orbit coupling. The plasma frequency is Drude's, unscreened. All electrons are taken to have one mean free path λ, which isn't calculated. Correlations that make electrons heavier are left out."], "values": {"plasma_frequency_eV": 4.79, "rms_fermi_velocity_1e5_m_per_s": 5.18, "resistivity_times_mean_free_path_1e-16_ohm_m2": 12.3, "lowest_plasma_frequency_eV": 4.46, "highest_plasma_frequency_eV": 5.38, "resistivity_times_mean_free_path_along_best_axis_1e-16_ohm_m2": 9.08, "resistivity_times_mean_free_path_along_worst_axis_1e-16_ohm_m2": 15.0}, "structure": {"cell": {"a": 4.503, "c": 5.548}, "sites": [["Zr", "1a", 0, 0, 0], ["Rh", "2d", "1/3", "2/3", 0.1523], ["In", "2d", "1/3", "2/3", 0.6446]], "relaxed_in": "r²SCAN", "starting_structure": "a calculated one from the Alexandria database"}, "ground_state": {"method": "r²SCAN", "program": "dft", "energy_above_hull_meV_per_atom": 74, "magnetic_order": "none"}, "notes_on_the_results": {"notes": ["The plasma frequency is 4.46 eV in the ab plane and 5.38 along c, with a root mean square of 4.79. On their own k-mesh, these sums have 0.64 states per eV and atom at the Fermi level.", "The resistivity times λ is 15.0 × 10⁻¹⁶ Ω m² in the ab plane and 9.08 along c, with a harmonic mean of 12.3."]}, "run_times": {"this_property": ["r²SCAN single point with band energies, 3 runs (5 atoms, 525 k-points): from 8 s (bands at 102 k-points) to 30 s (bands at 320 k-points) on 4 vCPUs, summing to 60 s.", "BoltzTraP2, band interpolation and Boltzmann transport, 2 runs (5 atoms, 3 bands): 7 s (102 irreducible k-points) and 7 s (231 irreducible k-points) on 4 vCPUs (Intel Xeon).", "Together these used 4.9 vCPU-minutes."]}}